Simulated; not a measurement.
{"formula": "ScIr4Zn8", "space_group": "I4/mmm", "property": "optical response and colour of a metal", "method": {"name": "r²SCAN", "program": "dft", "known_error": "In our tests on 21 metals, its reflectance near 633 nm missed the measured one by 4 percentage points in the median, but by 19 to 28 in copper, TiN and AuAl₂, and in an earlier test by 38 in VN."}, "notes": ["The spectrum is that of independent particles, without local fields or spin–orbit coupling. The free electrons' damping isn't calculated, but taken as 0.1 eV. The transitions between bands are smeared by 0.1 eV, and their lifetimes, which would smooth peaks and dips, are left out.", "A reflectance is a flat surface's at normal incidence, and the colour is that of its mirror reflection in daylight. They and ε are means over polarisations. The film is free-standing and has that mean ε, and the sunlight is AM1.5G. The sphere is far smaller than the wavelength, and a value for a range is a mean over photon energy. The dip is the lowest clear local minimum from 390 to 750 nm, and its place is only rough.", "The lowest plasmon is taken as the first energy at which ε₁ rises through zero with an ε₂ under 2, or under 5 if that zero is sharp. The strongest peak of energy loss can lie far higher. Over 8 eV ε₁ often grazes zero, so the plasmon can be many eV wide, and another zero could have counted. Its energy hasn't been tested against measurement."], "values": {"unscreened_plasma_energy_of_free_electrons_eV": 5.29, "least_unscreened_plasma_energy_over_polarisations_eV": 4.6, "polarisation_of_plasmon_and_onset": "across c", "lowest_plasmon_eV": 13.76, "interband_onset_eV": null, "reflectance_percent": {"450 nm": 42, "550 nm": 36, "633 nm": 48, "650 nm": 52}, "permittivity_at_633_nm": {"ε1": -3.1, "ε2": 7.6}, "dip_in_reflectance": {"wavelength_nm": 540, "reflectance_percent": 36}, "interband_ε2": {"0.5 eV": 66, "0.75 eV": 26, "1 eV": 17, "1.25 eV": 15, "1.5 eV": 12, "2 eV": 7.2, "3 eV": 11, "5 eV": 6.7}, "plasmonic_quality_−ε1/ε2_at_633_nm": 0.41, "colour_CIELAB": {"L*": 68, "a*": 9, "b*": -4, "C*": 10}, "sunlight_absorbed_by_an_opaque_piece_percent": 39, "daylight_through_a_10_nm_film_percent": 45, "width_of_hyperbolic_range_eV": 0.0, "absorption_of_a_small_sphere_in_water_um2_per_um3": {"400 to 700 nm": 21, "700 to 1350 nm": 6.9}, "mean_interband_ε2_from_800_to_2500_nm": 22}, "structure": {"cell": {"a": 8.438, "c": 5.579}, "sites": [["Sc", "2a", 0, 0, 0], ["Ir", "8f", 0.25, 0.25, 0.25], ["Zn", "8i", 0.3266, 0, 0], ["Zn", "8j", 0.2747, 0.5, 0]], "relaxed_in": "r²SCAN", "starting_structure": "a guess, made by putting other elements into a known structure and scaling its cell"}, "ground_state": {"method": "r²SCAN", "program": "dft", "energy_above_hull_meV_per_atom": 67, "magnetic_order": "none"}, "notes_on_the_results": {"notes": ["The free electrons' plasma energy is 5.29 eV (5.6 across c and 4.6 along c). The plasmon is given for light polarised across c, where the crystal conducts best. That polarisation's ε₁ first rises through zero at 2.21 eV, but with an ε₂ of 8.8 that is too damped to count as a plasmon. The lowest zero that is sharp, or has little loss, is the plasmon at 13.76 eV.", "Up to 8 eV, the mean ε₂ of the transitions between bands has a local peak of 12 at 2.8 eV. For light polarised across c, the ε₂ of the transitions between bands is already over 1 at 0.3 eV, the lowest energy that is looked at, so no onset is given. A clear window, in which it stays under 1 just above the plasmon, is looked for only where the plasmon lies under 5 eV.", "At 633 nm, by axis, ε is −4.2 + 8.0i across c and −0.72 + 6.7i along c. Depending on the polarisation, it reflects 53% across c and 38% along c, a contrast of 15 points.", "Between 0.5 and 5 eV, a small sphere of it in water absorbs with its most prominent peak at 1.97 eV, where its cross-section for each volume is 26 μm² per μm³ and ε is −0.52 + 6.7i for the polarisation that absorbs most. By 5 eV that cross-section has risen further, to 54. The sphere's plasmon needs ε₁ near −3.5 and a small ε₂.", "From 2.79 eV to 4.65 eV, ε₁ is negative for one polarisation and positive for another, and that is the widest of several such stretches. But to count as hyperbolic it has to be larger in size than ε₂ in both, and no such range is 0.05 eV wide. Within that stretch it comes nearest at 3.60 eV, where ε is −2.6 + 8.7i across c and 7.1 + 10i along c."]}, "run_times": {"this_property": ["r²SCAN single point with independent-particle optics (13 atoms, 320 k-points, 80-point k-mesh for the optics, 176 bands, k·p interpolation between the k-points): 2.3 min on 4 vCPUs (Intel Xeon)."]}}